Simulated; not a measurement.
{"formula": "Ba2ScSbO6", "space_group": "Fm-3m", "property": "band gap under pressure", "method": {"name": "r²SCAN, from cells of slightly less and more volume with the shape and atoms relaxed, at 0 K", "program": "dft", "known_error": "In our tests of r²SCAN on nine mostly stiff crystals without moments, the gap's dE/d ln V was on average 1.0 eV from the measured one and its dE/dP 7 meV per GPa, though a soft crystal's error per GPa can be many times that."}, "notes": ["The slopes leave out spin–orbit coupling, which can change them.", "The remaining notes are on the crystal's structure and ground state.", "The gap in r²SCAN is typically 20 to 30% too narrow, by our tests."], "values": {"gap_slope_with_pressure_meV_per_GPa": 59.6, "gap_slope_with_log_volume_eV": -9.17, "least_direct_gap_slope_with_log_volume_eV": -9.22, "hydrostatic_bulk_modulus_GPa": 154}, "structure": {"cell": {"a": 8.221}, "sites": [["Ba", "8c", 0.25, 0.25, 0.25], ["Sc", "4a", 0, 0, 0], ["Sb", "4b", 0.5, 0.5, 0.5], ["O", "24e", 0.257, 0, 0]], "relaxed_in": "r²SCAN", "starting_structure": "a guess, made by putting other elements into a known structure and scaling its cell"}, "ground_state": {"method": "r²SCAN", "program": "dft", "energy_above_hull_meV_per_atom": 0, "band_gap_eV": 4.19, "band_gap_with_spin_orbit_eV": 4.19, "magnetic_order": "none"}, "notes_on_the_results": {"notes": ["With 2% less and more volume (steps of 0.02 in ln V), and the shape and atoms relaxed, the pressure changes by +3.22 and −2.94 GPa, which is a bulk modulus of 154 GPa.", "The r²SCAN gap changes by +186 meV when squeezed and by −181 meV when stretched, so dE/d ln V is −9.17 eV and dE/dP is 59.6 meV per GPa.", "The least direct gap changes by +187 meV when squeezed and by −182 meV when stretched, so its dE/d ln V is −9.22 eV and its dE/dP is 59.9 meV per GPa.", "The remaining notes are on the crystal's structure and ground state.", "The crystal's relaxation began in space group P2_1/c with 20 atoms in the primitive cell, and ended within 0.03 Å of the higher symmetry of space group Fm-3m."]}, "run_times": {"this_property": ["r²SCAN relaxation in a fixed cell, 3 runs (10 atoms, 7×7×7 k-mesh): from 11 s (1 step) to 15 s (3 steps) on 4 vCPUs (Intel Xeon), summing to 41 s.", "r²SCAN single point with band energies, 3 runs (10 atoms, 4×4×4 k-mesh, bands at 23 k-points): 9 s each on 4 vCPUs (Intel Xeon), summing to 27 s.", "Together these used 4.5 vCPU-minutes."]}}